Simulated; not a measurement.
{"formula": "Rb3InSb2", "space_group": "Ibam", "property": "band gap", "method": {"name": "HSE06, without phonons or spin–orbit coupling, but for the values that name the coupling", "program": "dft", "known_error": "In our tests on 150 semiconductors to which it gave 1 to 4 eV, HSE06 missed the measured gap by 0.3 eV on average, and was up to about 1 eV too narrow in ionic ones."}, "notes": ["HSE06's band edges were sought on its k-mesh, at points where the ground state's bands lie at or near their edges, and where its own levels pointed to a narrower gap. So a place that symmetry doesn't fix is usually taken from those bands, and is only rough.", "The change that spin–orbit coupling makes to the gap is from HSE06 made self-consistent with it.", "In our tests on 16 gaps under 4 eV, HSE06 with the coupling was 0.2 eV narrower than measured on average, and it can be 1 eV narrower in an ionic crystal.", "Coordinates of k are in the reciprocal axes of the conventional cell."], "values": {"band_gap_eV": 1.22, "gap_type": "indirect, but nearly direct", "valence_top_at": "near k = (0, 0.38, 0)", "conduction_bottom_at": "Γ", "least_direct_gap_eV": 1.25, "least_direct_gap_at": "Γ", "band_gap_with_spin_orbit_eV": 1.11, "gap_type_with_spin_orbit": "direct, or nearly so", "least_direct_gap_with_spin_orbit_eV": 1.11}, "structure": {"cell": {"a": 8.617, "b": 15.709, "c": 7.529}, "sites": [["Rb", "4a", 0, 0, 0.25], ["Rb", "8j", 0.2081, 0.3264, 0], ["In", "4b", 0.5, 0, 0.25], ["Sb", "8j", 0.1881, 0.5978, 0]], "relaxed_in": "r²SCAN+rVV10", "starting_structure": "a calculated one, made by putting other elements into a structure from the Materials Project or the Crystallography Open Database and relaxing it with the learned potential PET-OMat"}, "ground_state": {"method": "r²SCAN+rVV10", "program": "dft", "energy_above_hull_meV_per_atom": 0, "band_gap_eV": 0.93, "band_gap_with_spin_orbit_eV": 0.89, "magnetic_order": "none"}, "notes_on_the_results": {"notes": ["At their nearest, the two edges' k-points lie 0.15 Å⁻¹ apart."]}, "run_times": {"this_property": ["HSE06 single point with band energies (12 atoms, 32 k-points, bands at 5 k-points): 28 s on 32 vCPUs (Intel Xeon).", "HSE06 single point with band energies (12 atoms, 12 k-points, bands at 1 k-point): 11 s on 16 vCPUs (AMD EPYC).", "HSE06+SOC single point with band energies (12 atoms, 12 k-points, bands at 1 k-point): 50 s on 32 vCPUs (Intel Xeon).", "Together these used 45 vCPU-minutes."]}}